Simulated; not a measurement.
{"formula": "Zr2Pt9Ga", "space_group": "P4/mmm", "property": "orbital make-up of the electronic states", "method": {"name": "r²SCAN, with Löwdin's projections of the states", "program": "our DFT code", "known_error": "In our tests on 61 crystals, our DFT code and VASP agreed within 0.05 eV on a centre and 1 point on a share nine times in ten, but another choice of orbitals often changes a share by 10 to 60% of itself, and typically moves a centre by 0.1 eV, or by 0.3 for an early metal's d and 0.7 for a metal's p."}, "notes": ["Our DFT code projects the states on free atoms' orbitals, made orthogonal by Löwdin's method, and our own script averages over energy, so counts and shares are approximate.", "A shell's centre is the mean energy of the middle 80% of its filled states, over all its element's atoms, and its marks are the means around their 10% and 90% points. Its count includes its share of the bonds, so a formally empty shell has one too.", "Energies are from the Fermi level, and states are counted down to −12 eV, or −17 for Zr 4d, Ga 4s and Ga 4p. A shell may have gaps between its marks, so its centre is a mean and needn't be a level. Weight in a distant band can pull a mark far out, and the centre too.", "Densities of states are of both spins, and are converged to about 5%, except beside narrow peaks and in dips. Those at the Fermi level are averaged over about 0.1 eV, so beside a steep edge they take in its tail.", "The rest of the states lies in shells that aren't named, such as most elements' outer s, or in no orbital, as between the atoms. Most metals' empty p shells aren't projected on, so their neighbours' counts and shares take in part of that weight.", "These states are calculated without spin–orbit coupling, which would split Pt 5d."], "values": {"filled_shells": {"Zr 4d": {"electrons_per_atom": 2.9, "centre_eV": -3.87, "lower_mark_eV": -6.4, "upper_mark_eV": -1.2}, "Pt 5d": {"electrons_per_atom": 9.0, "centre_eV": -3.62, "lower_mark_eV": -5.9, "upper_mark_eV": -1.2}, "Ga 4s": {"electrons_per_atom": 1.3, "centre_eV": -6.95, "lower_mark_eV": -9.8, "upper_mark_eV": -1.3}, "Ga 4p": {"electrons_per_atom": 2.1, "centre_eV": -4.99, "lower_mark_eV": -7.7, "upper_mark_eV": -1.6}}, "states_at_the_fermi_level_per_eV_per_atom": 0.33, "mean_states_per_eV_per_atom_in_ranges_from_the_fermi_level": {"−1.5 to 0 eV": 0.69, "−0.3 to 0 eV": 0.49, "0 to 0.3 eV": 0.25, "0 to 1.5 eV": 0.37}, "shares_at_the_fermi_level_percent": {"Pt 5d": 87, "Zr 4d": 4, "Ga 4p": 2, "the rest": 7}, "states_at_the_fermi_level_per_eV_per_atom_of_its_element": {"Zr 4d": 0.083, "Pt 5d": 0.38, "Ga 4s": 0.008, "Ga 4p": 0.063}}, "structure": {"cell": {"a": 3.994, "c": 11.911}, "sites": [["Zr", "2g", 0, 0, 0.3284], ["Pt", "1c", 0.5, 0.5, 0], ["Pt", "2e", 0, 0.5, 0.5], ["Pt", "2h", 0.5, 0.5, 0.331], ["Pt", "4i", 0, 0.5, 0.1627], ["Ga", "1a", 0, 0, 0]], "relaxed_in": "r²SCAN", "starting_structure": "a calculated one from the Alexandria database"}, "ground_state": {"method": "r²SCAN", "program": "our DFT code", "energy_above_hull_meV_per_atom": 0, "magnetic_order": "none"}, "notes_on_the_results": {"notes": ["Within 1.5 eV of the Fermi level the density of states, per eV and atom and averaged over about 0.1 eV, is highest (1.38) at +1.45 eV. Within 1.5 eV of the Fermi level it is lowest (0.073) at +0.55 eV."]}, "run_times": {"this_property": ["Our DFT code, r²SCAN single point with density of states (12 atoms, 243 k-points, 1,734-point k-mesh for the density of states): 25 s on 16 vCPUs (AMD EPYC)."]}}